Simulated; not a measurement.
{"material": "amorphous Zr₈₃Hf₉Ti₈ oxide", "family": "amorphous high-κ oxides", "design": {"base": "Zr", "second": "Ti", "second_percent": 8, "third": "Hf", "third_percent": 9, "fourth": null, "fourth_percent": 0, "nitrogen": 0}, "nominal_atomic_percent": {"Hf": 3.0, "O": 66.67, "Ti": 2.67, "Zr": 27.67}, "method": "One cell of this glass, which learned potentials quenched from the melt and DFT then relaxed. One cell's values scatter about the glass's. Springs kept the hot anions from pairing. So fast a quench leaves more disorder than a real glass has, and the composition may really crystallise or unmix. VASP then calculated the cells in r²SCAN+rVV10 at one k-point, without spin. A cell counts as relaxed if no force is over 0.15 eV/Å. A learned potential proposes how the ions follow a strain or a field, and directions in which it slides are pinned. That can leave one cell's modulus a fifth too high. The moduli are Voigt's averages, an upper bound. Neighbours are counted within 1.32 times the cation's usual distance to its three nearest anions, and their means are over the cations. The mean bond length averages each kind of bond's median. The formation energy is from the elements' crystals and molecules, whose runs had their own cutoff and k-meshes, with no correction. The electrons' responses are plain r²SCAN's. The spectrum is of independent electrons on a finer mesh, with the empty bands raised by HSE06's shift. Tauc's line is fitted where α is 30,000 to 200,000 per cm, and no gap is given where it ends well below the cells' lowest transitions. The index is at 633 nm, from ε∞ in a finite field, with that spectrum's dispersion.", "check_against_measurements": {"summary": "Against measurements on dense films and bulk glasses of oxides and oxynitrides, this method's mean error, and its root-mean-square error in a change, were: density 1% low and 5% (45 cases); Young's modulus 18% low and 21% (29 cases); index 1% high and 3% (34 cases); dielectric constant κ 3% low and 37% (76 cases); Tauc gap 13% low and 23% (31 cases, and 1 with no value). Over amorphous materials of all sorts, they were 1% high and 2% for 50 bond lengths, and 1% high and 13% for 53 coordination numbers. No formation energy or thermal conductivity was compared.", "properties": {"density": {"bar": "met", "least_change_taken_as_resolved": "12%"}, "Young's modulus": {"bar": "missed, with an error in a change of 21% (23% among films), against a bar of 11% and 64% for predicting no change", "least_change_taken_as_resolved": "26%"}, "refractive index": {"bar": "missed, with an error in a change of 4.1% among films, against a bar of 3.5% and 19% for predicting no change", "least_change_taken_as_resolved": "7%"}, "dielectric constant κ": {"bar": "missed, with an error in a change of 37% (45% among films), against a bar of 15% and 90% for predicting no change", "least_change_taken_as_resolved": "57%"}, "Tauc gap": {"bar": "missed, with an error in a change of 23%, against a bar of 9% and 39% for predicting no change", "least_change_taken_as_resolved": "26%"}, "mean bond length": {"bar": "missed, with an error in a change of 2.7% among films, against a bar of 2% and 22% for predicting no change", "least_change_taken_as_resolved": "4%"}, "mean coordination number": {"bar": "missed, with an error in a change of 13% (15% among films), against a bar of 10% and 69% for predicting no change", "least_change_taken_as_resolved": "17%"}}}, "known_limit": "In the comparison with measurements, five of nine films with much La or Zr had a calculated κ of 1.6 to 1.8 times the measured one, though two of LaLuO₃ had a third too little. So a rise in κ that comes from adding either may not be real.", "atoms_in_the_cell": {"Hf": 3, "O": 66, "Ti": 3, "Zr": 27}, "density_g_per_cm3": 5.446, "youngs_modulus_gpa": 111.036, "mean_coordination": 6.182, "mean_bond_length_angstrom": 2.109, "formation_energy_ev_per_atom": -3.59, "bulk_modulus_gpa": 116.339, "shear_modulus_gpa": 41.403, "failures": [], "structure_from_the_learned_potential": {"cubic_cell_side_angstrom": 10.869, "positions_angstrom": {"Hf": [[8.903, 6.406, 5.839], [1.586, 5.118, 4.619], [3.443, 8.241, 4.397]], "O": [[8.523, 3.208, 0.755], [7.422, 3.035, 4.527], [7.271, 7.612, 6.567], [5.311, 8.713, 4.091], [3.912, 6.698, 2.751], [10.149, 8.8, 2.518], [0.101, 7.126, 0.729], [8.687, 10.5, 1.22], [10.185, 7.736, 4.994], [6.38, 7.289, 9.088], [7.576, 1.308, 6.566], [3.164, 4.103, 3.665], [5.148, 2.676, 2.692], [2.455, 3.546, 8.843], [9.098, 10.011, 7.368], [4.866, 4.981, 7.849], [10.128, 3.558, 7.778], [3.014, 9.927, 8.461], [4.793, 9.995, 0.158], [1.834, 1.618, 4.245], [2.375, 4.112, 6.308], [6.274, 4.979, 3.18], [0.119, 2.684, 10.81], [8.188, 10.32, 4.463], [0.041, 10.805, 10.821], [3.694, 0.591, 2.957], [0.354, 4.912, 9.718], [2.627, 0.322, 0.661], [6.241, 10.058, 7.627], [0.427, 3.727, 3.641], [7.677, 3.049, 8.44], [4.159, 8.181, 6.947], [2.3, 8.854, 2.842], [1.316, 6.677, 8.153], [4.972, 3.346, 5.649], [0.106, 8.811, 9.375], [10.293, 1.86, 5.638], [8.437, 5.892, 1.651], [0.861, 1.194, 7.976], [9.015, 2.033, 2.954], [6.655, 8.029, 1.343], [0.352, 10.623, 4.375], [3.201, 1.511, 6.389], [9.395, 7.105, 7.741], [8.65, 5.468, 9.8], [2.534, 5.23, 0.917], [0.415, 1.269, 2.149], [7.955, 7.261, 4.041], [7.542, 4.867, 6.313], [2.875, 9.871, 5.564], [5.377, 6.192, 5.201], [6.306, 0.31, 2.305], [0.629, 9.699, 6.844], [5.026, 1.524, 8.128], [7.568, 10.12, 9.683], [2.54, 8.275, 0.024], [3.607, 2.949, 0.658], [5.273, 0.679, 5.112], [8.71, 7.985, 10.318], [6.204, 1.231, 10.685], [0.92, 6.342, 3.123], [5.684, 5.31, 0.645], [9.152, 5.101, 4.024], [0.004, 5.329, 5.978], [9.112, 1.316, 9.562], [2.276, 7.019, 5.505]], "Ti": [[6.18, 4.532, 5.056], [10.747, 2.092, 3.83], [3.133, 9.856, 10.361]], "Zr": [[9.796, 6.889, 2.887], [9.3, 3.559, 9.668], [10.505, 10.782, 8.75], [7.855, 8.619, 8.276], [2.076, 8.316, 7.255], [4.656, 1.229, 1.168], [7.001, 1.039, 8.702], [6.186, 7.214, 3.208], [1.825, 3.637, 10.705], [3.812, 2.165, 4.33], [10.092, 9.1, 0.551], [1.354, 0.67, 6.114], [6.802, 10.001, 0.686], [0.962, 4.664, 7.648], [4.345, 4.522, 1.948], [9.781, 9.626, 5.339], [9.633, 1.41, 0.941], [8.559, 2.942, 6.51], [2.104, 7.089, 1.586], [5.519, 6.757, 7.237], [10.402, 6.813, 9.493], [4.535, 10.65, 6.886], [1.833, 10.862, 2.747], [8.15, 4.04, 2.674], [4.014, 3.234, 7.527], [7.007, 0.93, 4.164], [7.171, 6.42, 10.833]]}}, "structure_relaxed_by_dft": {"cubic_cell_side_angstrom": 10.858, "positions_angstrom": {"Hf": [[8.899, 6.403, 5.829], [1.569, 5.096, 4.624], [3.497, 8.192, 4.446]], "O": [[8.505, 3.215, 0.765], [7.399, 3.044, 4.518], [7.264, 7.607, 6.543], [5.343, 8.713, 4.062], [3.919, 6.683, 2.766], [10.214, 8.808, 2.523], [0.09, 7.1, 0.73], [8.685, 10.466, 1.216], [10.182, 7.722, 4.988], [6.366, 7.292, 9.068], [7.575, 1.311, 6.549], [3.154, 4.097, 3.672], [5.148, 2.683, 2.692], [2.463, 3.548, 8.851], [9.087, 10.012, 7.353], [4.871, 4.976, 7.815], [10.115, 3.526, 7.778], [3.001, 9.887, 8.447], [4.775, 9.986, 0.145], [1.829, 1.622, 4.235], [2.363, 4.081, 6.299], [6.264, 4.982, 3.191], [0.114, 2.687, 10.836], [8.199, 10.316, 4.439], [0.055, 10.801, 10.805], [3.694, 0.587, 2.953], [0.34, 4.888, 9.709], [2.627, 0.347, 0.658], [6.241, 10.038, 7.613], [0.414, 3.711, 3.623], [7.665, 3.051, 8.431], [4.152, 8.185, 6.864], [2.33, 8.823, 2.897], [1.302, 6.653, 8.14], [4.968, 3.336, 5.649], [0.111, 8.8, 9.358], [10.283, 1.855, 5.633], [8.41, 5.9, 1.656], [0.872, 1.201, 7.97], [8.997, 2.024, 2.959], [6.643, 8.039, 1.319], [0.359, 10.616, 4.379], [3.205, 1.51, 6.374], [9.385, 7.106, 7.727], [8.641, 5.468, 9.783], [2.537, 5.243, 0.924], [0.398, 1.218, 2.161], [7.952, 7.266, 4.032], [7.523, 4.876, 6.302], [2.865, 9.86, 5.547], [5.331, 6.202, 5.184], [6.303, 0.326, 2.298], [0.623, 9.695, 6.84], [5.016, 1.51, 8.109], [7.573, 10.121, 9.662], [2.497, 8.299, 0.054], [3.614, 2.961, 0.659], [5.276, 0.676, 5.108], [8.708, 7.98, 10.303], [6.201, 1.224, 10.67], [0.91, 6.321, 3.126], [5.681, 5.332, 0.666], [9.144, 5.108, 4.02], [10.844, 5.3, 5.979], [9.106, 1.323, 9.567], [2.259, 6.978, 5.511]], "Ti": [[6.152, 4.54, 5.058], [10.73, 2.072, 3.823], [3.109, 9.864, 10.351]], "Zr": [[9.79, 6.893, 2.877], [9.294, 3.555, 9.674], [10.5, 10.778, 8.74], [7.847, 8.622, 8.257], [2.05, 8.303, 7.244], [4.641, 1.234, 1.173], [6.991, 1.044, 8.689], [6.193, 7.209, 3.17], [1.826, 3.64, 10.719], [3.809, 2.161, 4.319], [10.098, 9.087, 0.546], [1.365, 0.672, 6.104], [6.791, 10.012, 0.673], [0.952, 4.632, 7.648], [4.34, 4.533, 1.957], [9.776, 9.616, 5.336], [9.621, 1.398, 0.942], [8.553, 2.949, 6.503], [2.1, 7.096, 1.619], [5.518, 6.76, 7.22], [10.393, 6.798, 9.482], [4.535, 10.631, 6.862], [1.832, 10.814, 2.769], [8.13, 4.037, 2.675], [3.999, 3.221, 7.523], [7.01, 0.933, 4.151], [7.167, 6.428, 10.809]]}}, "run_times": ["melt and quench on the learned potential PET-MAD-S 1.6 (with VASP's single points, to correct its pressure), 6 runs (99 to 102 atoms): 4,403 to 8,741 s each on 4 vCPUs (AMD EPYC, Intel Xeon).", "r²SCAN+rVV10 relaxation in VASP, 6 runs (99 to 102 atoms): 302 to 1,382 s each on 16 vCPUs (AMD EPYC).", "r²SCAN response to a field in VASP, 4 runs (99 to 102 atoms): 1,011 to 1,530 s each on 16 vCPUs (AMD EPYC, Intel Xeon).", "r²SCAN+rVV10 force constants in VASP, 4 runs (99 to 102 atoms): 787 to 1,188 s each on 16 vCPUs (AMD EPYC, Intel Xeon).", "r²SCAN+rVV10 elastic constants in VASP, 6 runs (99 to 102 atoms): 962 to 1,550 s each on 16 vCPUs (AMD EPYC, Intel Xeon).", "HSE06 levels in VASP, 4 runs (99 to 102 atoms): 221 to 386 s each on 16 vCPUs (AMD EPYC, Intel Xeon).", "r²SCAN optical spectrum in VASP, 4 runs (99 to 102 atoms): 614 to 1,174 s each on 16 vCPUs (AMD EPYC)."]}